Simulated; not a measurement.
{"material": "Cu(111) on Ti-ended Ti₂AlC(0001) (211 MAX structure)", "family": "metal films on ceramics with which they would react", "design": {"metal": "Cu(111)", "substrate": "Ti2AlC(0001):Ti"}, "interface": "Cu(111) on Ti-ended Ti₂AlC(0001) (211 MAX structure)", "metal_structure": "fcc", "model": "A clean film on a clean face, at 0 K. It is strained to a common cell with at least six of its atoms to a layer, and never to a smaller one or a multiple of that, even where the two lattices match, so it usually meets the face at many different sites. The work of adhesion is the work to part them, or twice the metal's surface energy if that is less. The contact angle follows from it by the Young–Dupré equation.", "method": "r²SCAN+rVV10 with PAW at 450 eV, in the DFT code. The learned potential PET-MAD searched for the face's reconstruction and the film's placing, and DFT relaxed the lowest that it found, with the ceramic's lower half held and the film's outer layers rigid. There is no dipole correction. Each material's crystal and surface energy, and an insulator's band edges, were calculated once beforehand, and aren't among this design's timed runs.", "check_against_measurements": {"summary": "This method failed its check. On 45 pairs that would react, changes in the work of adhesion were 1.3 J/m² from those of liquid drops, mostly read at second hand, where 0.45 was allowed and predicting none gives 0.94. Under half of the large changes had the right sign. The drops' works were divided by 0.78, for temperature. A real drop lies on the products of its reaction, while this film lies on the unreacted crystal. The angle was not scored, and the height and any barrier are unchecked.", "properties": {}}, "warnings": ["This face's ending names its highest atoms, or an ionic crystal's highest cation, which needn't make up its whole outer plane."], "work_of_adhesion_J_per_m2": 3.71, "work_to_part_J_per_m2": 4.22, "work_to_part_before_sides_relax_J_per_m2": 4.37, "work_to_part_by_PET_MAD_J_per_m2": 3.81, "contact_angle_degrees": 0, "metal_surface_energy_J_per_m2": 1.85, "ceramic_surface_energy_mean_of_both_faces_J_per_m2": 2.33, "first_layer_above_highest_ceramic_atom_angstrom": 2.25, "first_layer_to_nearest_ceramic_atom": {"Cu–Al": {"least_angstrom": 6.92, "mean_angstrom": 6.94}, "Cu–Ti": {"least_angstrom": 2.44, "mean_angstrom": 2.58}, "Cu–C": {"least_angstrom": 3.38, "mean_angstrom": 3.57}}, "in_the_top_angstrom_of_a_cell_of_the_bare_face": "1 Ti", "area_angstrom2": 72.5, "film_principal_strains": [0.0077, 0.0077], "angle_as_laid_between_film_shortest_in_plane_bond_and_face_shortest_repeat_degrees": 13.9, "k_mesh": [3, 3, 1], "crystals": ["Ti₂AlC is indexed in P63/mmc, with a = 3.049 Å, c = 13.687 Å, as DFT relaxed it. It started from the Materials Project's entry mp-12990, which PET-MAD relaxed first."], "structure_relaxed_by_PET_MAD": {"cell_angstrom": [[-4.574, 7.923, 0.0], [-9.148, 0.0, 0.0], [0.0, 0.0, 30.876]], "elements": ["Al", "Al", "Al", "Al", "Al", "Al", "Al", "Al", "Al", "Ti", "Ti", "Ti", "Ti", "Ti", "Ti", "Ti", "Ti", "Ti", "C", "C", "C", "C", "C", "C", "C", "C", "C", "Ti", "Ti", "Ti", "Ti", "Ti", "Ti", "Ti", "Ti", "Ti", "Al", "Al", "Al", "Al", "Al", "Al", "Al", "Al", "Al", "Ti", "Ti", "Ti", "Ti", "Ti", "Ti", "Ti", "Ti", "Ti", "C", "C", "C", "C", "C", "C", "C", "C", "C", "Ti", "Ti", "Ti", "Ti", "Ti", "Ti", "Ti", "Ti", "Ti", "Cu", "Cu", "Cu", "Cu", "Cu", "Cu", "Cu", "Cu", "Cu", "Cu", "Cu", "Cu", "Cu", "Cu", "Cu", "Cu", "Cu", "Cu", "Cu", "Cu", "Cu", "Cu", "Cu", "Cu", "Cu", "Cu", "Cu", "Cu", "Cu", "Cu", "Cu", "Cu", "Cu", "Cu", "Cu", "Cu", "Cu", "Cu", "Cu", "Cu", "Cu", "Cu", "Cu", "Cu", "Cu", "Cu", "Cu", "Cu", "Cu", "Cu", "Cu", "Cu"], "positions_angstrom": [[-3.05, 1.76, 5.5], [-6.099, 1.76, 5.5], [-9.149, 1.76, 5.5], [-4.574, 4.401, 5.5], [-7.624, 4.401, 5.5], [-10.673, 4.401, 5.5], [-6.099, 7.042, 5.5], [-9.149, 7.042, 5.5], [-12.198, 7.042, 5.5], [-1.525, 0.88, 7.73], [-4.575, 0.88, 7.73], [-7.624, 0.88, 7.73], [-3.05, 3.521, 7.73], [-6.099, 3.521, 7.73], [-9.149, 3.521, 7.73], [-4.575, 6.162, 7.73], [-7.624, 6.162, 7.73], [-10.674, 6.162, 7.73], [-4.574, 7.922, 8.892], [-7.624, 7.922, 8.892], [-10.673, 7.922, 8.892], [-1.525, 2.641, 8.892], [-4.574, 2.641, 8.892], [-7.624, 2.641, 8.892], [-3.05, 5.282, 8.892], [-6.099, 5.282, 8.892], [-9.149, 5.282, 8.892], [-3.049, 1.76, 10.03], [-6.099, 1.76, 10.03], [-9.148, 1.76, 10.03], [-4.574, 4.401, 10.03], [-7.624, 4.401, 10.03], [-10.673, 4.401, 10.03], [-6.099, 7.042, 10.03], [-9.148, 7.042, 10.03], [-12.198, 7.042, 10.03], [-1.528, 0.874, 12.308], [-4.573, 0.876, 12.309], [-7.624, 0.88, 12.305], [-3.05, 3.521, 12.308], [-6.106, 3.527, 12.308], [-9.148, 3.525, 12.308], [-4.579, 6.164, 12.308], [-7.626, 6.164, 12.312], [-10.666, 6.165, 12.309], [-3.046, 1.75, 14.587], [-6.1, 1.76, 14.579], [-9.149, 1.753, 14.577], [-4.578, 4.4, 14.584], [-7.63, 4.402, 14.596], [-10.668, 4.401, 14.587], [-6.1, 7.031, 14.596], [-9.141, 7.041, 14.601], [-12.191, 7.039, 14.579], [0.009, -0.013, 15.728], [-3.041, -0.006, 15.762], [-6.093, 0.007, 15.736], [-1.525, 2.631, 15.724], [-4.576, 2.641, 15.72], [-7.633, 2.634, 15.729], [-3.045, 5.277, 15.722], [-6.1, 5.271, 15.753], [-9.154, 5.28, 15.76], [-1.494, 0.883, 16.881], [-4.571, 0.911, 16.883], [-7.625, 0.877, 16.878], [-3.052, 3.519, 16.874], [-6.104, 3.494, 16.88], [-9.168, 3.502, 16.884], [-4.554, 6.145, 16.881], [-7.622, 6.152, 16.892], [-10.698, 6.176, 16.883], [-10.33, 12.531, 19.181], [-12.188, 14.218, 19.387], [-9.505, 7.898, 19.216], [-14.547, 13.4, 19.223], [-11.102, 9.857, 19.111], [-11.916, 7.404, 19.12], [-7.924, 12.963, 19.134], [-12.671, 11.765, 19.184], [-13.607, 9.393, 19.107], [-5.269, 7.069, 19.172], [-15.353, 11.095, 19.135], [-7.128, 8.735, 19.202], [-8.762, 10.536, 19.141], [-9.349, 13.421, 21.258], [-6.563, 7.323, 21.319], [-8.394, 9.114, 21.273], [-9.059, 6.648, 21.326], [-10.101, 10.958, 21.231], [-10.823, 8.496, 21.248], [-16.051, 13.967, 21.238], [-11.814, 12.758, 21.311], [-12.543, 10.311, 21.236], [-13.245, 7.908, 21.235], [-14.286, 12.094, 21.276], [-5.881, 9.705, 21.232], [-7.63, 11.538, 21.226], [-3.758, 6.47, 23.32], [-5.517, 8.298, 23.32], [-7.276, 10.126, 23.32], [-7.98, 7.688, 23.32], [-9.035, 11.954, 23.32], [-9.739, 9.517, 23.32], [-10.443, 7.079, 23.32], [-10.795, 13.783, 23.32], [-11.498, 11.345, 23.32], [-12.202, 8.907, 23.32], [-13.258, 13.173, 23.32], [-13.961, 10.736, 23.32], [-15.721, 12.564, 23.32], [-10.443, 12.361, 25.376], [-12.202, 14.189, 25.376], [-9.387, 8.095, 25.376], [-14.665, 13.58, 25.376], [-11.146, 9.923, 25.376], [-11.85, 7.485, 25.376], [-7.98, 12.97, 25.376], [-12.906, 11.751, 25.376], [-13.61, 9.314, 25.376], [-5.165, 6.876, 25.376], [-15.369, 11.142, 25.376], [-6.924, 8.704, 25.376], [-8.684, 10.532, 25.376]]}, "structure_relaxed_by_DFT": {"cell_angstrom": [[-4.574, 7.923, 0.0], [-9.148, 0.0, 0.0], [0.0, 0.0, 30.876]], "elements": ["Al", "Al", "Al", "Al", "Al", "Al", "Al", "Al", "Al", "Ti", "Ti", "Ti", "Ti", "Ti", "Ti", "Ti", "Ti", "Ti", "C", "C", "C", "C", "C", "C", "C", "C", "C", "Ti", "Ti", "Ti", "Ti", "Ti", "Ti", "Ti", "Ti", "Ti", "Al", "Al", "Al", "Al", "Al", "Al", "Al", "Al", "Al", "Ti", "Ti", "Ti", "Ti", "Ti", "Ti", "Ti", "Ti", "Ti", "C", "C", "C", "C", "C", "C", "C", "C", "C", "Ti", "Ti", "Ti", "Ti", "Ti", "Ti", "Ti", "Ti", "Ti", "Cu", "Cu", "Cu", "Cu", "Cu", "Cu", "Cu", "Cu", "Cu", "Cu", "Cu", "Cu", "Cu", "Cu", "Cu", "Cu", "Cu", "Cu", "Cu", "Cu", "Cu", "Cu", "Cu", "Cu", "Cu", "Cu", "Cu", "Cu", "Cu", "Cu", "Cu", "Cu", "Cu", "Cu", "Cu", "Cu", "Cu", "Cu", "Cu", "Cu", "Cu", "Cu", "Cu", "Cu", "Cu", "Cu", "Cu", "Cu", "Cu", "Cu", "Cu", "Cu"], "positions_angstrom": [[-3.05, 1.76, 5.5], [-6.099, 1.76, 5.5], [-9.149, 1.76, 5.5], [-4.574, 4.401, 5.5], [-7.624, 4.401, 5.5], [-10.673, 4.401, 5.5], [-6.099, 7.042, 5.5], [-9.149, 7.042, 5.5], [-12.198, 7.042, 5.5], [-1.525, 0.88, 7.73], [-4.575, 0.88, 7.73], [-7.624, 0.88, 7.73], [-3.05, 3.521, 7.73], [-6.099, 3.521, 7.73], [-9.149, 3.521, 7.73], [-4.575, 6.162, 7.73], [-7.624, 6.162, 7.73], [-10.674, 6.162, 7.73], [-4.574, 7.922, 8.892], [-7.624, 7.922, 8.892], [-10.673, 7.922, 8.892], [-1.525, 2.641, 8.892], [-4.574, 2.641, 8.892], [-7.624, 2.641, 8.892], [-3.05, 5.282, 8.892], [-6.099, 5.282, 8.892], [-9.149, 5.282, 8.892], [-3.049, 1.76, 10.03], [-6.099, 1.76, 10.03], [-9.148, 1.76, 10.03], [-4.574, 4.401, 10.03], [-7.624, 4.401, 10.03], [-10.673, 4.401, 10.03], [-6.099, 7.042, 10.03], [-9.148, 7.042, 10.03], [-12.198, 7.042, 10.03], [-1.528, 0.876, 12.319], [-4.573, 0.878, 12.32], [-7.623, 0.883, 12.314], [-3.049, 3.522, 12.32], [-6.104, 3.529, 12.319], [-9.146, 3.526, 12.318], [-4.576, 6.167, 12.319], [-7.624, 6.165, 12.324], [-10.665, 6.166, 12.32], [-3.048, 1.758, 14.598], [-6.102, 1.767, 14.588], [-9.148, 1.761, 14.585], [-4.578, 4.408, 14.595], [-7.628, 4.408, 14.606], [-10.668, 4.408, 14.597], [-6.099, 7.042, 14.608], [-9.143, 7.049, 14.612], [-12.193, 7.05, 14.587], [0.007, -0.002, 15.737], [-3.042, 0.006, 15.778], [-6.095, 0.015, 15.744], [-1.525, 2.642, 15.736], [-4.575, 2.649, 15.736], [-7.632, 2.643, 15.737], [-3.047, 5.287, 15.736], [-6.097, 5.278, 15.767], [-9.156, 5.288, 15.773], [-1.487, 0.895, 16.894], [-4.577, 0.917, 16.895], [-7.626, 0.889, 16.889], [-3.048, 3.527, 16.877], [-6.107, 3.495, 16.893], [-9.165, 3.505, 16.895], [-4.551, 6.161, 16.894], [-7.62, 6.154, 16.898], [-10.704, 6.191, 16.892], [-10.332, 12.542, 19.148], [-12.196, 14.216, 19.335], [-9.515, 7.885, 19.189], [-14.546, 13.386, 19.18], [-11.091, 9.844, 19.097], [-11.93, 7.401, 19.1], [-7.92, 12.959, 19.089], [-12.659, 11.758, 19.161], [-13.602, 9.398, 19.088], [-5.278, 7.078, 19.155], [-15.361, 11.083, 19.104], [-7.138, 8.73, 19.174], [-8.757, 10.544, 19.093], [-9.349, 13.42, 21.216], [-6.574, 7.314, 21.271], [-8.396, 9.113, 21.229], [-9.056, 6.643, 21.278], [-10.1, 10.96, 21.191], [-10.823, 8.491, 21.209], [-16.05, 13.963, 21.198], [-11.816, 12.761, 21.265], [-12.541, 10.311, 21.197], [-13.248, 7.908, 21.198], [-14.288, 12.094, 21.228], [-5.884, 9.701, 21.196], [-7.632, 11.536, 21.197], [-3.757, 6.466, 23.258], [-5.516, 8.294, 23.258], [-7.275, 10.123, 23.258], [-7.979, 7.685, 23.258], [-9.034, 11.951, 23.258], [-9.738, 9.513, 23.258], [-10.442, 7.075, 23.258], [-10.794, 13.779, 23.258], [-11.498, 11.341, 23.258], [-12.201, 8.904, 23.258], [-13.257, 13.17, 23.258], [-13.96, 10.732, 23.258], [-15.72, 12.56, 23.258], [-10.442, 12.357, 25.314], [-12.201, 14.186, 25.314], [-9.386, 8.091, 25.314], [-14.664, 13.576, 25.314], [-11.146, 9.92, 25.314], [-11.849, 7.482, 25.314], [-7.979, 12.967, 25.314], [-12.905, 11.748, 25.314], [-13.609, 9.31, 25.314], [-5.164, 6.872, 25.314], [-15.368, 11.138, 25.314], [-6.923, 8.701, 25.314], [-8.683, 10.529, 25.314]]}, "work_of_adhesion_is_capped": "The calculated work to part is larger than the metal's own work of cohesion, so the work of adhesion is the latter. The work to part is the interface's, and a margin of under about 0.1 J/m² doesn't settle which would break first.", "notes_on_the_results": {"warnings": ["By PET-MAD's energies of known phases, these two would react, by 0.04 eV an atom. This is their contact before any new phase has grown."]}, "run_times": ["search of a film's placings with PET-MAD (124 atoms): 49 s on 16 vCPUs (AMD EPYC).", "r²SCAN+rVV10 relaxation of a slab, 5 runs (52 to 124 atoms): 23 to 289 s each on 16 vCPUs (AMD EPYC)."]}